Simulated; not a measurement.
{"formula": "SnI2", "space_group": "C2/m", "property": "surface energy and band edges", "of": {"face": "(0 0 1)", "terminations": ["I, with Sn at 0.85 Å beneath it as cut", "I, with Sn at 0.42 Å beneath it as cut"]}, "method": {"name": "r²SCAN+rVV10 on a slab, with HSE06 for the band edges that are marked so", "program": "dft", "known_error": "In our tests on ten faces, ionisation energies were on average 0.4 eV off in HSE06 and 0.8 in r²SCAN, and up to 1.1 and 1.7 too low (MgO), and seven faces' affinities 0.3 and 0.4 eV off on average, and up to 0.9 and 1.2; the surface energy is untested."}, "notes": ["Layers, chains or molecules can stay where the learned potential left them, with forces under the limit, so the outer atoms' moves are unsure.", "The cut breaks 3.2 Sn–I (3.19 Å) bonds per nm², besides 6.3 Sn–I (3.72 Å) contacts, for the two new faces together.", "The slab's two sides differ, so its energy and stress are their means, and any pair of numbers is in the order of the terminations.", "The slab is bare and stoichiometric. A learned potential (PET-OMat) chose its cut and starting positions, from which r²SCAN+rVV10 relaxed it, with its middle held. A reconstruction may have been missed.", "The remaining notes are on the crystal's structure and ground state.", "The gap of a halide in r²SCAN+rVV10 is typically 25 to 35% too narrow, by our tests.", "With spin–orbit coupling a gap in r²SCAN+rVV10 is usually too narrow, so it needn't be nearer the real one than the gap without."], "values": {"mean_surface_energy_J_per_m2": 0.21, "ionisation_energy_eV": [5.63, 5.51], "electron_affinity_eV": [3.81, 3.69], "ionisation_energy_hse06_eV": [5.82, 5.71], "electron_affinity_hse06_eV": [3.65, 3.54], "mean_tensile_surface_stress_averaged_over_directions_N_per_m": -0.1, "outer_atoms_move_out_from_slab_middle_A": [{"I": -0.35}, {"I": 0.18}]}, "measured": ["Measured on SnI2 (C2/m): ionisation energy 5.64 eV (film, UPS)."], "structure": {"cell": {"a": 14.224, "b": 4.447, "c": 10.924, "beta": 92.15}, "sites": [["Sn", "2a", 0, 0, 0], ["Sn", "4i", 0.267, 0, 0.308], ["I", "4i", 0.0787, 0, 0.7308], ["I", "4i", 0.3528, 0, 0.9224], ["I", "4i", 0.3604, 0, 0.5609]], "relaxed_in": "r²SCAN+rVV10", "starting_structure": "a calculated one from the Materials Project", "slab": {"atoms": 18, "thickness_A": 21.8, "surface_cell": {"a": 4.45, "b": 7.45, "gamma": 107.4}}}, "ground_state": {"method": "r²SCAN+rVV10", "program": "dft", "energy_above_hull_meV_per_atom": 0, "magnetic_order": "none"}, "notes_on_the_results": {"notes": ["The values leave out spin–orbit coupling, which takes the crystal's gap from 1.82 to 1.67 eV, and can move both band edges.", "Another cut of this face gives 0.24 J/m²."]}, "run_times": {"this_property": ["The learned potential PET-OMat, first guess at the structure, which DFT may not use (9 atoms): 7 s on 4 vCPUs (AMD EPYC).", "The learned potential PET-OMat, screening and relaxations of candidate slabs, 3 runs (at most 128 atoms): from 32 s (1 face) to 5.8 min (16 faces) on 16 vCPUs (AMD EPYC), summing to 7.4 min.", "r²SCAN+rVV10 relaxation in a fixed cell, 10 runs (cell with vacuum): from 17 s (9 atoms, 16 k-points, 7 steps) to 67 s (36 atoms, 6 k-points, 7 steps) on 16 vCPUs (AMD EPYC), summing to 6.0 min.", "r²SCAN+rVV10 single point, 11 runs: from 7 s (18 atoms, 3×3×3 k-mesh) to 45 s (54 atoms, 6 k-points, cell with vacuum) on 16 vCPUs (AMD EPYC), summing to 3.8 min.", "r²SCAN+rVV10 single point, 11 runs: from 9 s (9 atoms, 9 k-points, cell with vacuum) to 39 s (18 atoms, 15 k-points, cell with vacuum) on 4 vCPUs (AMD EPYC), summing to 3.9 min.", "r²SCAN+rVV10 single point with band energies, 5 runs (cell with vacuum): from 37 s (18 atoms, 15 k-points, bands at 32 k-points) to 2.0 min (54 atoms, 6 k-points, bands at 17 k-points) on 16 vCPUs (AMD EPYC), summing to 5.5 min.", "r²SCAN+rVV10 single point with band energies, 2 runs (9 atoms, bands at 1 k-point): 7 s (24 k-points) and 8 s (30 k-points) on 4 vCPUs (AMD EPYC).", "HSE06 single point with band energies (9 atoms, 30 k-points, bands at 7 k-points): 40 s on 16 vCPUs (AMD EPYC).", "HSE06 single point, 5 runs (cell with vacuum): from 15 s (9 atoms, 9 k-points) to 2.5 min (36 atoms, 4 k-points) on 16 vCPUs (AMD EPYC), summing to 5.0 min.", "Together these used 7.8 vCPU-hours.", "These runs were for 5 cuts of its faces together."]}}